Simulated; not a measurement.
{"formula": "EuAu", "space_group": "Pnma", "property": "orbital make-up of the electronic states", "method": {"name": "r²SCAN, with Löwdin's projections of the states", "program": "our DFT code", "known_error": "In our tests on 61 crystals, our DFT code and VASP agreed within 0.05 eV on a centre and 1 point on a share nine times in ten, but another choice of orbitals often changes a share by 10 to 60% of itself, and typically moves a centre by 0.1 eV, or by 0.3 for an early metal's d and 0.7 for a metal's p."}, "notes": ["Our DFT code projects the states on free atoms' orbitals, made orthogonal by Löwdin's method, and our own script averages over energy, so counts and shares are approximate.", "A shell's centre is the mean energy of the middle 80% of its filled states, over all its element's atoms, and its marks are the means around their 10% and 90% points. Its count includes its share of the bonds, so a formally empty shell has one too.", "Energies are from the Fermi level, and states are counted down to −12 eV, or −17 for Eu 5d. A shell may have gaps between its marks, so its centre is a mean and needn't be a level. Weight in a distant band can pull a mark far out, and the centre too.", "Densities of states are of both spins, and are converged to about 5%, except beside narrow peaks and in dips. Those at the Fermi level are averaged over about 0.1 eV, so beside a steep edge they take in its tail.", "The rest of the states lies in shells that aren't named, such as most elements' outer s, or in no orbital, as between the atoms. Most metals' empty p shells aren't projected on, so their neighbours' counts and shares take in part of that weight.", "The d shell of Eu is wide enough to take in part of the neighbours' states, so its weight in the filled states and at the Fermi level can be too high.", "These states are calculated without spin–orbit coupling, which would split Au 5d and Eu 4f.", "The remaining notes are on the crystal's structure and ground state.", "r²SCAN puts Eu's filled 4f levels too high, which narrows the gap of a compound of divalent Eu or closes it, and its volume can be 5% too small.", "r²SCAN can choose the wrong magnetic order in a metal."], "caution": "The crystal's structure or ground state is in some doubt; see the notes after the results.", "structure": {"cell": {"a": 7.697, "b": 4.707, "c": 5.986}, "sites": [["Eu", "4c", 0.1826, 0.25, 0.1392], ["Au", "4c", 0.0402, 0.25, 0.6433]], "relaxed_in": "r²SCAN", "starting_structure": "a calculated one from the Materials Project"}, "values": {"filled_shells": {"Eu 5d": {"electrons_per_atom": 1.6, "centre_eV": -2.7, "lower_mark_eV": -5.6, "upper_mark_eV": -0.3}, "Eu 4f": {"electrons_per_atom": 6.9, "centre_eV": -0.39, "lower_mark_eV": -0.5, "upper_mark_eV": -0.3}, "Au 5d": {"electrons_per_atom": 9.6, "centre_eV": -4.84, "lower_mark_eV": -5.6, "upper_mark_eV": -4.0}}, "states_at_the_fermi_level_per_eV_per_atom": 0.7, "mean_states_per_eV_per_atom_in_ranges_from_the_fermi_level": {"−1.5 to 0 eV": 2.63, "−0.3 to 0 eV": 1.14, "0 to 0.3 eV": 0.63, "0 to 1.5 eV": 0.81}, "shares_at_the_fermi_level_percent": {"Eu 5d": 47, "Eu 4f": 27, "Au 5d": 3, "the rest": 23}, "states_at_the_fermi_level_per_eV_per_atom_of_its_element": {"Eu 5d": 0.66, "Eu 4f": 0.38, "Au 5d": 0.04}}, "ground_state": {"method": "r²SCAN", "program": "our DFT code", "energy_above_hull_meV_per_atom": 0, "magnetic_order": "ferromagnetic"}, "notes_on_the_results": {"notes": ["Within 1.5 eV of the Fermi level the density of states, per eV and atom and averaged over about 0.1 eV, is highest (13.90) at −0.40 eV. It stays above half of that from −0.47 to −0.28 eV. Within 1.5 eV of the Fermi level it is lowest (0.19) at −1.40 eV.", "The remaining notes are on the crystal's structure and ground state.", "Spin–orbit coupling takes the ground state's density of states at the Fermi level from 0.70 to 1.00 per eV per atom. So large a change may come from a sharp peak, and is then unreliable."]}, "run_times": {"this_property": ["Our DFT code, r²SCAN single point with density of states (8 atoms, 240 k-points, 1,386-point k-mesh for the density of states, spin-polarised): 60 s on 16 vCPUs (AMD EPYC)."]}}